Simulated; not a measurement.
{"formula": "Dy2S3", "space_group": "Pnma", "property": "relaxed structure and ground state", "method": {"name": "PBE", "program": "our DFT code", "in_general": "The crystal is relaxed with density functional theory in our DFT code, a plane-wave PAW code, using PBE, a GGA functional, with spin. DFT starts from a learned potential's guess (PET-MAD or PET-OMat) where that lies near the starting structure, and from the starting structure too where the guess goes far. A few collinear magnetic orders are tried wherever a moment survives, and the relaxation keeps the starting symmetry unless such an order lowers it. All this is at 0 K, for perfectly ordered crystals, without zero-point energy, spin–orbit coupling, a Hubbard U or long-range dispersion forces.", "caveats": ["Holding 4f in the core can leave false steps in formation energy against La and Lu, which keep it in the valence. We haven't measured them in PBE. A frozen 4f shell overstates the lanthanides' contraction. In our r²SCAN tests against measured cells, insulators' volumes were typically 2% too large with Pr or Nd and 1 to 2% too small with Dy to Tm, against 0.5% too large with Y, La or Lu.", "Our PAW files hold the 4f electrons of Dy in the core, as those of a trivalent ion, so its 4f moments and levels are left out unless a method treats that shell by name."]}, "notes": ["Dy is calculated as trivalent, with its 4f electrons held in the core, so their moment and levels are left out. Its PAW file is pslibrary's, regenerated by Quantum ESPRESSO 7.5's atomic code with an added f projector that was set by agreement with VASP.", "Holding 4f in the core can leave false steps in formation energy against La and Lu, which keep it in the valence. We haven't measured them in PBE. A frozen 4f shell overstates the lanthanides' contraction. In our r²SCAN tests against measured cells, insulators' volumes were typically 2% too large with Pr or Nd and 1 to 2% too small with Dy to Tm, against 0.5% too large with Y, La or Lu."], "structure": {"cell": {"a": 7.316, "b": 3.888, "c": 15.199}, "sites": [["Dy", "4c", 0.1404, 0.25, 0.2048], ["Dy", "4c", 0.2666, 0.25, 0.9575], ["S", "4c", 0.01, 0.25, 0.3923], ["S", "4c", 0.1509, 0.25, 0.7817], ["S", "4c", 0.3772, 0.25, 0.5679]], "relaxed_in": "PBE", "starting_structure": "a measured one from the Crystallography Open Database", "before_relaxation": {"space_group": "Pnma", "cell": {"a": 7.284, "b": 3.881, "c": 15.143}, "sites": [["Dy", "4c", 0.1406, 0.25, 0.2043], ["Dy", "4c", 0.2669, 0.25, 0.9571], ["S", "4c", 0.0093, 0.25, 0.3921], ["S", "4c", 0.1499, 0.25, 0.7816], ["S", "4c", 0.3754, 0.25, 0.567]]}}, "values": {"volume_Å3_per_atom": 21.62, "density_g_per_cm3": 6.47, "formation_energy_eV_per_atom": -2.082, "band_gap_eV": 0.74, "least_direct_gap_eV": 0.77, "magnetic_order_without_4f_moments": "none"}, "measured": ["Measured at an unlisted temperature: a = 7.284 Å, b = 3.881 Å and c = 15.143 Å (Meetsma et al., Acta Crystallographica C, 1991; COD 2000171). The relaxed volume is 1.0% larger. In the measured cell, the relaxed fractional coordinates put every atom within 0.02 Å of its measured place."], "notes_on_the_results": {"notes": ["Relaxed Dy₂S₃: space group Pnma, 20 atoms in the primitive cell, 21.62 Å³ per atom, 6.47 g/cm³", "Neighbours: Dy1 has 8 S at 2.74 to 3.08 Å. Dy2 has 7 S at 2.73 to 2.89 Å. S1 has 5 Dy at 2.73 to 3.08 Å. S2 has 5 Dy (2 at 2.74, 1 at 2.80 and 2 at 2.89 Å). S3 has 5 Dy (2 at 2.77, 2 at 2.85 and 1 at 2.87 Å). The shortest Dy–Dy distance is 3.87 Å.", "Formation energy: −2.082 eV per atom, from hcp Dy (space group P6_3/mmc) and orthorhombic S₈ (space group Fddd).", "Magnetism: no moments survive from a start with parallel spins. Dy's 4f moment is left out, since its 4f electrons are held in the core.", "Band gap (PBE): 0.74 eV, indirect, from a point near k = (0.4, 0, 0) to Γ. The least direct gap is 0.77 eV, at Γ. Here k is in the reciprocal axes of the conventional cell."]}, "run_times": {"this_calculation": ["The learned potential PET-OMat, first guess at the structure, which DFT may not use (20 atoms): 9 s on 4 vCPUs (Intel Xeon).", "Our DFT code, PBE single point, 3 runs (20 atoms): from 20 s (100 k-points) to 39 s (24 k-points, spin-polarised) on 4 vCPUs (Intel Xeon), summing to 83 s.", "Our DFT code, PBE relaxation (20 atoms, 40 k-points, 6 steps): 1.9 min on 4 vCPUs (Intel Xeon).", "Our DFT code, PBE single point with band energies (20 atoms, 48 k-points, bands at 85 k-points): 11 s on 16 vCPUs (AMD EPYC).", "Our DFT code, PBE single point with band energies (20 atoms, 48 k-points, bands at 16 k-points): 29 s on 4 vCPUs (Intel Xeon).", "Together these used 18 vCPU-minutes."]}}